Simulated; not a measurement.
{"formula": "NaRh2GeAs", "space_group": "I4mm", "property": "electric field gradients and quadrupole couplings", "method": {"name": "r²SCAN", "program": "dft", "known_error": "In our tests on 74 crystals, 83 quadrupole couplings of various elements lay typically 10% from the measured ones, and within 25% four times in five, though small ones can be far off."}, "notes": ["The gradients are for atoms at rest. Vzz is the tensor's principal value of largest size. A coupling is the size of eQVzz/h, for the isotope's tabulated quadrupole moment Q (Stone, IAEA, INDC(NDS)-0833, 2021)."], "caution": "Some of these results are doubtful; see the notes after them.", "values": {"sites": {"Na": {"Vzz_1e21_V_per_m2": -0.65, "asymmetry": 0.0, "isotope": "23Na", "quadrupole_coupling_size_MHz": 1.64, "highest_NQR_line_MHz": 0.82}, "Rh": {"Vzz_1e21_V_per_m2": -0.66, "asymmetry": 0.52}, "Ge": {"Vzz_1e21_V_per_m2": 5.64, "asymmetry": 0.0, "isotope": "73Ge", "quadrupole_coupling_size_MHz": 26.7, "highest_NQR_line_MHz": 4.45}, "As": {"Vzz_1e21_V_per_m2": 3.87, "asymmetry": 0.0, "Vzz_axis": "along c (towards a neighbouring Ge)", "isotope": "75As", "quadrupole_coupling_size_MHz": 29.1, "highest_NQR_line_MHz": 14.6}}}, "structure": {"cell": {"a": 4.083, "c": 10.589}, "sites": [["Na", "2a", 0, 0, 0], ["Rh", "4b", 0, 0.5, 0.2492], ["Ge", "2a", 0, 0, 0.374], ["As", "2a", 0, 0, 0.6259]], "relaxed_in": "r²SCAN", "starting_structure": "a calculated one from the Open Quantum Materials Database"}, "ground_state": {"method": "r²SCAN", "program": "dft", "energy_above_hull_meV_per_atom": 0, "magnetic_order": "none"}, "notes_on_the_results": {"notes": ["By Löwdin's projections, As's p orbital along the axis of Vzz holds 1.13 electrons, and the two across it 1.23 each on average. These counts move charge from anions to cations, so they compare only between sites with like neighbours, and to about 0.03 electron. In our tests an imbalance of under 0.2 electron followed the gradient poorly.", "At Na, Rh and Ge, a coarser mesh of k-points may change the gradient by up to a quarter, or by 0.04 × 10²¹ V/m² where it is small."]}, "run_times": {"this_property": ["r²SCAN single point with electric field gradients, 2 runs (5 atoms): 40 s (2,048 k-points) and 68 s (4,608 k-points) on 4 vCPUs (Intel Xeon).", "r²SCAN single point (5 atoms, 972 k-points): 22 s on 4 vCPUs (Intel Xeon).", "Together these used 8.7 vCPU-minutes."]}}